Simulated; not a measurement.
{"property": "XPS core-level shifts at a defect", "host": "α-quartz SiO₂", "formula": "SiO2", "space_group": "P3_221", "defect": "Al on a site of Si next to C on a site of O", "symbol": "Al_Si–C_O(+1)", "charge": 1, "series": ["Core-level shifts of Al in α-quartz SiO₂", "Core-level shifts of the host's atoms around a guest on a site of Si next to C on a site of O in α-quartz SiO₂"], "method": "Every value is calculated by DFT, and not measured, in the plane-wave PAW program VASP 6.6.1. The cell has 144 sites, on a lattice from r²SCAN in our DFT code, with one mean-value k-point, a cutoff of 410 eV and the PAW files Al_GW, C, O and Si_GW. The start is the lowest state of this charge in an earlier search of many sites, shapes and spins, in r²SCAN and HSE06. Its relaxation is in the meta-GGA r²SCAN, as a closed shell. That state's bonds, charges and core levels are used to choose at most three atoms, within 5.5 Å of the defect. On that structure, r²SCAN, the screened hybrid HSE06 and the GGA PBEsol give each one's binding energy as the difference of two total energies (ΔSCF), without and with a whole core hole. Its electron leaves the cell, the valence electrons relax, and the atoms and the other core electrons are held. The hole has no spin, and there is no spin–orbit coupling. Such an energy holds a constant of the PAW file, so only its shift is given, from a reference in the same supercell. Our own code aligns each cell with the perfect one by its far atoms' core levels, and takes out the potential of a charged defect's images, as Kumagai and Oba's point charges (Phys. Rev. B 89, 195205) in the crystal's calculated static permittivity. Bader charges are from critic2, with the smooth valence density summed in the whole density's basins, so they can differ from all-electron ones. The warm-ups start from neutral atoms' density, which in a charged cell draws a harmless warning from VASP's mixer (BRMIX).", "definitions": "A positive shift is to a higher binding energy. It's that between two peaks of one sample, with one Fermi level, in the limit of few defects. A defect that moves the Fermi level also moves all the peaks together, which isn't counted. A charged defect's own potential is counted, with no screening by free carriers or by a nearby defect of the other sign. The initial-state part is from the Kohn–Sham core level in the ground state, and the screening part is the rest, which is negative where the electrons screen the hole better than at the reference. The final state is the one that an SCF with a closed shell reached, and there are no satellites, widths or intensities. Few atoms lie beside a dilute defect, so a shift doesn't show that its peak could be seen. A small v is a vacancy.", "lab_check": "This method missed its lab check, whose mark was a mean miss of 25%. On 36 shifts of a host's atom with one or two known bonds changed, r²SCAN's mean miss was 0.63 eV, or 56% of the measured shifts' mean size (59% in HSE06 and 52% in PBEsol). Of the 34 that were measured at 0.3 eV or more, it gave 33 the right sign and 1 almost no shift, but it gave the smaller shift of Si–H in silicon the wrong sign. All are lines of O, C, Si, Ge or As, so no metal's line was checked, and none was measured at a lone defect in a bulk crystal. They are of the same bond at a surface, at an interface or in a film, where its strain, screening and charge differ. Our shift was too large in 13 of the 14 where our defect was charged (mostly O–H), and too small in 15 of the 22 where it was neutral. On 6 shifts between two forms of a guest, mostly in heavily doped or implanted samples, r²SCAN's mean miss was 2.55 eV (89%), with every sign right. Most of that miss is from two shifts in SiO₂ between forms of opposite charge, which it made about 2.5 times too large.", "known_error": "In our tests in r²SCAN, a cell about twice as large moved 35 shifts at 16 charged defects by a mean 0.02 eV (1.5% of their mean size) and at most 0.08, and 12 shifts at 6 neutral ones by a mean 0.04 eV (6%) and at most 0.15, at a deep defect in silicon. A cutoff of 600 eV with harder PAW files for the light elements moved 20 shifts by a mean 0.01 eV (0.7%). Like atoms' core levels in the perfect cells differ by up to 0.04 eV, and mostly by under 0.01, so a shift of under 0.1 eV means little. Searching 61 defects again, with three times the random moves, found a lower state at 7 of their 183 stable charges (4%).", "notes": ["In our tests on a few gas molecules, the frozen core of this PAW file for Al put two Al 2p shifts a mean 0.15 eV (12%) off all-electron ΔSCF's in PySCF."], "lines": [{"line": "Al 2p", "atom": "Al1", "which": "the defect's own Al", "neighbours_in_r²SCAN": "3 O at 1.67 to 1.93 Å and 1 C at 2.00 Å", "Bader_charge_in_r²SCAN_e": 2.44, "against": "the line of Al_Si(-1) in the same crystal", "shift_eV": {"r²SCAN": 2.73, "HSE06": 2.81, "PBEsol": 2.61}, "agreement_between_methods": "The three methods agree on the sign. They span 0.20 eV, or 7% of their mean size.", "parts_in_r²SCAN_eV": {"initial_state": 3.06, "screening": -0.33}, "alignment_and_images_included_in_r²SCAN_eV": 1.46, "reference_sites_in_r²SCAN": [{"neighbours": "4 O at 1.73 Å", "Bader_charge_e": 2.49}]}, {"line": "C 1s", "atom": "C2", "which": "the defect's own C", "neighbours_in_r²SCAN": "1 O at 1.29 Å, 1 Si at 1.92 Å and 1 Al at 2.00 Å", "Bader_charge_in_r²SCAN_e": -0.21, "against": "the line of C_Si(0) in the same crystal", "no_value": {"r²SCAN": "With the core hole, the electrons didn't pass our tests of convergence."}}, {"line": "O 1s", "atom": "O3", "which": "the O whose bonds the defect changes most, or one of several such, which is on or near a site of its own, 1.3 Å from the nearest part of the defect", "neighbours_in_r²SCAN": "1 C at 1.29 Å and 1 Si at 1.74 Å", "Bader_charge_in_r²SCAN_e": -1.3, "against": "the line of O in the perfect crystal", "note": "With the hole the lowest empty level lies only 0.16 eV in PBEsol above the highest filled one, at this k-point. So some charge may have fallen towards that hole, or another final state may lie close by, and this shift is less sure.", "shift_eV": {"r²SCAN": 2.71, "HSE06": 2.88, "PBEsol": 2.66}, "agreement_between_methods": "The three methods agree on the sign. They span 0.22 eV, or 8% of their mean size.", "parts_in_r²SCAN_eV": {"initial_state": 3.38, "screening": -0.67}, "alignment_and_images_included_in_r²SCAN_eV": 0.7, "reference_sites_in_r²SCAN": [{"neighbours": "2 Si at 1.61 to 1.62 Å", "Bader_charge_e": -1.62}]}], "structure_in_r²SCAN": {"shape": "One Al lies between the sites, with 3 O at 1.67 to 1.93 Å and 1 C at 2.00 Å. One C lies 0.55 Å from a 2-fold site of O, with 1 O at 1.29 Å, 1 Si at 1.92 Å and 1 Al at 2.00 Å. A 4-fold site of Si is empty, 1.42 Å from the Al and 1.26 Å from the C. Those two atoms are 2.00 Å apart.", "largest_force_eV_per_Å": 0.02, "triplet_above_the_closed_shell_at_this_structure_and_k_point_eV": 1.19, "nearest_and_most_shifted_atoms": {"columns": "atom, x, y and z (Å from the defect's middle), Bader charge (e), and initial-state shift (eV; Al 2p, C 1s, O 1s and Si 2p) from its own site in the perfect crystal, or for one of the defect's own atoms from its reference", "rows": ["Al1 0.980 -0.095 -0.435 +2.44 +3.06", "C2 -0.856 0.528 0.037 -0.21 -3.13", "O3 -1.209 -0.151 1.080 -1.30 +3.38", "O4 1.814 -0.153 1.011 -1.62 -0.17", "O5 0.238 -1.474 -1.123 -1.59 -0.02", "Si6 -1.821 1.519 -1.298 +3.12 +0.92", "O7 2.303 0.298 -1.786 -1.66 +2.56", "O8 -2.691 0.414 -2.062 -1.60 +1.00", "O9 -0.644 2.086 -2.290 -1.61 +1.18", "Si10 -2.653 -0.389 2.012 +3.22 +1.46", "Si11 1.039 -2.782 -1.571 +3.22 +0.32", "O12 -2.692 2.723 -0.701 -1.61 +1.01", "Si13 3.391 1.521 -1.284 +3.22 +1.45", "O14 2.380 2.589 -0.621 -1.62 +1.19", "O15 -3.718 0.008 0.909 -1.61 +0.98", "Si16 2.351 -0.711 -3.198 +3.22 +1.37", "O17 -2.928 -1.847 2.644 -1.60 +1.18"]}, "references": {"Al_Si(-1)": "One Al lies on a 4-fold site of Si, with 4 O at 1.73 Å.", "C_Si(0)": "One C lies on a 4-fold site of Si, with 4 O at 1.39 to 1.40 Å."}, "primitive_cell_Å": ["4.9192 0.0000 0.0000", "-2.4596 4.2602 0.0000", "0.0000 0.0000 5.4160"], "supercell_matrix": [[-2, 1, 0], [-2, -3, 0], [2, 1, 2]], "nearest_image_Å": 13}, "run_times": ["r²SCAN relaxation in VASP, with core levels and a triplet's single point, 2 runs (144 atoms): 675 to 1,511 s each on 16 vCPUs (AMD EPYC, Intel Xeon).", "r²SCAN relaxation of the perfect cell in VASP, with core levels and Bader charges (144 atoms): 271 s on 16 vCPUs (Intel Xeon).", "r²SCAN relaxation in VASP, with core levels, a triplet's single point and Bader charges (144 atoms): 1,072 s on 16 vCPUs (AMD EPYC).", "r²SCAN single point in VASP, and its Bader charges in critic2, 4 runs (144 atoms): 191 to 269 s each on 16 vCPUs (AMD EPYC).", "r²SCAN single points without a core hole and with each, in VASP, from a semilocal warm-up, 4 runs (144 atoms): 248 to 2,416 s each on 16 vCPUs (AMD EPYC).", "HSE06 single point without a core hole, in VASP, from a semilocal warm-up, 3 runs (144 atoms): 608 to 873 s each on 16 vCPUs (AMD EPYC).", "HSE06 single point with a core hole, in VASP, from a semilocal warm-up, 4 runs (144 atoms): 798 to 1,044 s each on 16 vCPUs (AMD EPYC).", "PBEsol single points without a core hole and with each, in VASP, from a semilocal warm-up, 3 runs (144 atoms): 157 to 478 s each on 16 vCPUs (AMD EPYC).", "PBEsol single point without a core hole, in VASP, from a semilocal warm-up (144 atoms): 74 s on 16 vCPUs (Intel Xeon)."]}